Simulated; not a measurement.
{"series": "the step X–H + H on an anion → bare X + H₂, in a cell of charge +1 (X is the site's own atom), at the dangling bonds in a stack of HfO₂ on Si(001)", "what_changes": "the site", "about": "These values are gathered from the members' own records, and the series may have further members that aren't given here. A pair of members is compared in the methods that have both. The methods disagree on it if two put it in opposite orders, each by more than any stated margin, and it's otherwise too close to tell if one is within that margin. Signs are counted likewise. A percentage is null where the mean size is within the margin. Agreement between methods doesn't show that they're right.", "quantities": [{"quantity": "the barrier from the start, in eV", "methods_and_checks": ["Plane-wave PAW DFT, with waves that fade out about a cutoff of 510 eV and end at 561, the one k-point (¼, ¼, ¼) and 0.01 eV of Gaussian smearing. A learned potential proposed each route, and r²SCAN and HSE06 each relaxed its ends and its elastic band, unless a member's note says otherwise. The other hybrids are single points on HSE06's path, and the other functionals on r²SCAN's. Each member has its own lowest route, so the partner atoms can differ, as well as what the series changes. A route has a start and an end. Each is this route's own local minimum, with the reactants or the products side by side, and their lowest form can lie well under it. A site alone was relaxed once from the clean stack's structure, with no search for lower forms. Against 10 measured activation energies of H₂'s reaction with dangling bonds and of the H's loss, with zero-point terms, HSE06 was 0.35 eV off on average (16% of their size). That missed our marks, but beat predicting no change between like cases. The others' mean misses were: HISS 0.36 eV (17%), r²SCAN 0.39 eV (18%). At the Si and Ge of a channel, its barriers counted from H₂ in the gas were on average 0.33 eV too low (21%), and its energies to free an H atom 0.48 eV too high (18%). Some of the measured barriers count from H₂ dissolved in the oxide, which could move that first error by 0.1 eV (6%) either way. Those are all in Si, SiGe, SiC or SiO₂, and no other material's, passivant's or step's energy was checked. For HfO₂ on Si(001), the HSE06 barrier for holes from Si into amorphous HfO₂, as a mean over its interfaces, is 0.20 eV (8%) under the median of 6 laboratories' measurements, which span 0.6 eV. For HfO₂ on Si(001), the HSE06 barrier for electrons from the valence edge of Si into amorphous HfO₂, as a mean over its interfaces, is 0.07 eV (2%) under one laboratory's measurement. "], "members": [{"member": "a dangling bond on Si, backed by three Si, at H124, 0.7 Å into the Si from interface 2, the lower (001) face of Si under HfO₂", "note": "In HSE06 and r²SCAN an atom over 5 Å away moves by over 0.4 Å between the ends, so the energies may include a change in the stack itself.", "HSE06": 1.93, "HISS": 2.09, "r²SCAN": 1.78}, {"member": "a dangling bond on Si, backed by two Si and one O, at H113, 0.4 Å into the Si from interface 1, the upper (001) face of Si under HfO₂", "note": "In HSE06 and r²SCAN the end reacted as it relaxed, so it was relaxed again with Si102–H238 and O107–H239 held apart, at about a learned potential's distance. It is no minimum, and energies that count from it depend on that distance. In HSE06 and r²SCAN the program warned that the band's barrier is doubtful. In HSE06 and r²SCAN no point of the path is higher than its end, which stands for the top. In HSE06 the path from the end has to climb at least 0.69 eV out of a well past the top, which is more than its barrier. So no rate is given that way. In HSE06 the path passes a well of at least 0.69 eV, so it is more than one step, and only one of its tops was climbed. In r²SCAN the path from the end has to climb at least 0.68 eV out of a well past the top, which is more than its barrier. So no rate is given that way. In r²SCAN the path passes a well of at least 0.68 eV, so it is more than one step, and only one of its tops was climbed.", "HSE06": 2.34, "HISS": 2.53, "r²SCAN": 2.21}, {"member": "a dangling bond on Si, backed by two Si and one O, at H122, 0.6 Å into the Si from interface 2, the lower (001) face of Si under HfO₂", "note": "In r²SCAN another route's start, with the reactants placed otherwise, lies 0.06 eV under this one's, so the barrier from there is that much higher. The two paths differ in whether O123–Hf211 changes, so some of the functionals' spread may come from that.", "HSE06": 1.6, "HISS": 1.77, "r²SCAN": 1.5}], "agreement": {"margin": 0.05, "all methods": {"on_each_member's_sign": {"agree": 3, "disagree": 0}, "on_each_pair's_order": {"agree": 3, "disagree": 0}}, "HISS against HSE06": {"on_each_member's_sign": {"agree": 3, "disagree": 0}, "on_each_pair's_order": {"agree": 3, "disagree": 0}, "mean_difference": 0.173, "mean_absolute_difference_as_percent_of_the_mean_size": 8.9, "mean_absolute_difference_in_changes_between_members_as_percent_of_their_mean_size": 4.1}, "r²SCAN against HSE06": {"on_each_member's_sign": {"agree": 3, "disagree": 0}, "on_each_pair's_order": {"agree": 3, "disagree": 0}, "mean_difference": -0.127, "mean_absolute_difference_as_percent_of_the_mean_size": 6.5, "mean_absolute_difference_in_changes_between_members_as_percent_of_their_mean_size": 6.8}}}, {"quantity": "the reverse barrier, in eV", "methods_and_checks": ["Plane-wave PAW DFT, with waves that fade out about a cutoff of 510 eV and end at 561, the one k-point (¼, ¼, ¼) and 0.01 eV of Gaussian smearing. A learned potential proposed each route, and r²SCAN and HSE06 each relaxed its ends and its elastic band, unless a member's note says otherwise. The other hybrids are single points on HSE06's path, and the other functionals on r²SCAN's. Each member has its own lowest route, so the partner atoms can differ, as well as what the series changes. A route has a start and an end. Each is this route's own local minimum, with the reactants or the products side by side, and their lowest form can lie well under it. A site alone was relaxed once from the clean stack's structure, with no search for lower forms. Against 10 measured activation energies of H₂'s reaction with dangling bonds and of the H's loss, with zero-point terms, HSE06 was 0.35 eV off on average (16% of their size). That missed our marks, but beat predicting no change between like cases. The others' mean misses were: HISS 0.36 eV (17%), r²SCAN 0.39 eV (18%). At the Si and Ge of a channel, its barriers counted from H₂ in the gas were on average 0.33 eV too low (21%), and its energies to free an H atom 0.48 eV too high (18%). Some of the measured barriers count from H₂ dissolved in the oxide, which could move that first error by 0.1 eV (6%) either way. Those are all in Si, SiGe, SiC or SiO₂, and no other material's, passivant's or step's energy was checked. For HfO₂ on Si(001), the HSE06 barrier for holes from Si into amorphous HfO₂, as a mean over its interfaces, is 0.20 eV (8%) under the median of 6 laboratories' measurements, which span 0.6 eV. For HfO₂ on Si(001), the HSE06 barrier for electrons from the valence edge of Si into amorphous HfO₂, as a mean over its interfaces, is 0.07 eV (2%) under one laboratory's measurement. "], "members": [{"member": "a dangling bond on Si, backed by three Si, at H124, 0.7 Å into the Si from interface 2, the lower (001) face of Si under HfO₂", "note": "In HSE06 and r²SCAN an atom over 5 Å away moves by over 0.4 Å between the ends, so the energies may include a change in the stack itself.", "HSE06": 0.11, "HISS": 0.15, "r²SCAN": 0.07}, {"member": "a dangling bond on Si, backed by two Si and one O, at H113, 0.4 Å into the Si from interface 1, the upper (001) face of Si under HfO₂", "note": "In HSE06 and r²SCAN the end reacted as it relaxed, so it was relaxed again with Si102–H238 and O107–H239 held apart, at about a learned potential's distance. It is no minimum, and energies that count from it depend on that distance. In HSE06 and r²SCAN the program warned that the band's barrier is doubtful. In HSE06 and r²SCAN no point of the path is higher than its end, which stands for the top. In HSE06 the path from the end has to climb at least 0.69 eV out of a well past the top, which is more than its barrier. So no rate is given that way. In HSE06 the path passes a well of at least 0.69 eV, so it is more than one step, and only one of its tops was climbed. In r²SCAN the path from the end has to climb at least 0.68 eV out of a well past the top, which is more than its barrier. So no rate is given that way. In r²SCAN the path passes a well of at least 0.68 eV, so it is more than one step, and only one of its tops was climbed.", "HSE06": 0.0, "HISS": 0.0, "r²SCAN": 0.0}, {"member": "a dangling bond on Si, backed by two Si and one O, at H122, 0.6 Å into the Si from interface 2, the lower (001) face of Si under HfO₂", "note": "In r²SCAN another route's start, with the reactants placed otherwise, lies 0.06 eV under this one's, so the barrier from there is that much higher. The two paths differ in whether O123–Hf211 changes, so some of the functionals' spread may come from that.", "HSE06": 0.08, "HISS": 0.12, "r²SCAN": 0.05}], "agreement": {"margin": 0.05, "all methods": {"on_each_member's_sign": {"agree": 1, "disagree": 0, "too_close_to_tell": 2}, "on_each_pair's_order": {"agree": 1, "disagree": 0, "too_close_to_tell": 2}}, "HISS against HSE06": {"on_each_member's_sign": {"agree": 2, "disagree": 0, "too_close_to_tell": 1}, "on_each_pair's_order": {"agree": 2, "disagree": 0, "too_close_to_tell": 1}, "mean_difference": 0.0267, "mean_absolute_difference_as_percent_of_the_mean_size": 42.1, "mean_absolute_difference_in_changes_between_members_as_percent_of_their_mean_size": 36.4}, "r²SCAN against HSE06": {"on_each_member's_sign": {"agree": 1, "disagree": 0, "too_close_to_tell": 2}, "on_each_pair's_order": {"agree": 1, "disagree": 0, "too_close_to_tell": 2}, "mean_difference": -0.0233, "mean_absolute_difference_as_percent_of_the_mean_size": 36.8, "mean_absolute_difference_in_changes_between_members_as_percent_of_their_mean_size": 36.4}}}, {"quantity": "the reaction energy, in eV", "methods_and_checks": ["Plane-wave PAW DFT, with waves that fade out about a cutoff of 510 eV and end at 561, the one k-point (¼, ¼, ¼) and 0.01 eV of Gaussian smearing. A learned potential proposed each route, and r²SCAN and HSE06 each relaxed its ends and its elastic band, unless a member's note says otherwise. The other hybrids are single points on HSE06's path, and the other functionals on r²SCAN's. Each member has its own lowest route, so the partner atoms can differ, as well as what the series changes. A route has a start and an end. Each is this route's own local minimum, with the reactants or the products side by side, and their lowest form can lie well under it. A site alone was relaxed once from the clean stack's structure, with no search for lower forms. Against 10 measured activation energies of H₂'s reaction with dangling bonds and of the H's loss, with zero-point terms, HSE06 was 0.35 eV off on average (16% of their size). That missed our marks, but beat predicting no change between like cases. The others' mean misses were: HISS 0.36 eV (17%), r²SCAN 0.39 eV (18%). At the Si and Ge of a channel, its barriers counted from H₂ in the gas were on average 0.33 eV too low (21%), and its energies to free an H atom 0.48 eV too high (18%). Some of the measured barriers count from H₂ dissolved in the oxide, which could move that first error by 0.1 eV (6%) either way. Those are all in Si, SiGe, SiC or SiO₂, and no other material's, passivant's or step's energy was checked. For HfO₂ on Si(001), the HSE06 barrier for holes from Si into amorphous HfO₂, as a mean over its interfaces, is 0.20 eV (8%) under the median of 6 laboratories' measurements, which span 0.6 eV. For HfO₂ on Si(001), the HSE06 barrier for electrons from the valence edge of Si into amorphous HfO₂, as a mean over its interfaces, is 0.07 eV (2%) under one laboratory's measurement. "], "members": [{"member": "a dangling bond on Si, backed by three Si, at H124, 0.7 Å into the Si from interface 2, the lower (001) face of Si under HfO₂", "note": "In HSE06 and r²SCAN an atom over 5 Å away moves by over 0.4 Å between the ends, so the energies may include a change in the stack itself.", "HSE06": 1.82, "HISS": 1.94, "r²SCAN": 1.72}, {"member": "a dangling bond on Si, backed by two Si and one O, at H113, 0.4 Å into the Si from interface 1, the upper (001) face of Si under HfO₂", "note": "In HSE06 and r²SCAN the end reacted as it relaxed, so it was relaxed again with Si102–H238 and O107–H239 held apart, at about a learned potential's distance. It is no minimum, and energies that count from it depend on that distance. In HSE06 and r²SCAN the program warned that the band's barrier is doubtful. In HSE06 and r²SCAN no point of the path is higher than its end, which stands for the top. In HSE06 the path from the end has to climb at least 0.69 eV out of a well past the top, which is more than its barrier. So no rate is given that way. In HSE06 the path passes a well of at least 0.69 eV, so it is more than one step, and only one of its tops was climbed. In r²SCAN the path from the end has to climb at least 0.68 eV out of a well past the top, which is more than its barrier. So no rate is given that way. In r²SCAN the path passes a well of at least 0.68 eV, so it is more than one step, and only one of its tops was climbed.", "HSE06": 2.34, "HISS": 2.53, "r²SCAN": 2.21}, {"member": "a dangling bond on Si, backed by two Si and one O, at H122, 0.6 Å into the Si from interface 2, the lower (001) face of Si under HfO₂", "note": "In r²SCAN another route's start, with the reactants placed otherwise, lies 0.06 eV under this one's, so the barrier from there is that much higher. The two paths differ in whether O123–Hf211 changes, so some of the functionals' spread may come from that.", "HSE06": 1.52, "HISS": 1.65, "r²SCAN": 1.45}], "agreement": {"margin": 0.05, "all methods": {"on_each_member's_sign": {"agree": 3, "disagree": 0}, "on_each_pair's_order": {"agree": 3, "disagree": 0}}, "HISS against HSE06": {"on_each_member's_sign": {"agree": 3, "disagree": 0}, "on_each_pair's_order": {"agree": 3, "disagree": 0}, "mean_difference": 0.147, "mean_absolute_difference_as_percent_of_the_mean_size": 7.7, "mean_absolute_difference_in_changes_between_members_as_percent_of_their_mean_size": 8.5}, "r²SCAN against HSE06": {"on_each_member's_sign": {"agree": 3, "disagree": 0}, "on_each_pair's_order": {"agree": 3, "disagree": 0}, "mean_difference": -0.1, "mean_absolute_difference_as_percent_of_the_mean_size": 5.3, "mean_absolute_difference_in_changes_between_members_as_percent_of_their_mean_size": 7.3}}}]}